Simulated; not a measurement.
{"series": "Responses to fields and strains: Fluorite oxides with 4 La on cation sites and 2 W on cation sites, in a cell of 32 formula units, stress-free", "what_changes": "the host", "about": "These values are gathered from the members' own records, and the series may have further members that aren't given here. A pair of members is compared in the methods that have both. The methods disagree on it if two put it in opposite orders, each by more than any stated margin, and it's otherwise too close to tell if one is within that margin. Signs are counted likewise. A percentage is null where the mean size is within the margin. Agreement between methods doesn't show that they're right.", "quantities": [{"quantity": "the polar phase's mean static permittivity", "methods_and_checks": ["DFT, for one domain at 0 K, from structures that the learned potential PET-MAD proposed. Each functional has its own relaxations. Against measurements, the static permittivity of stress-free cells in r²SCAN+rVV10 had errors of −31 to +145% (8 values) in HfO2 and its alloys and −11 to +27% (6 values) in ZrO2 and its alloys."], "members": [{"member": "Hf0.5Zr0.5O2", "r²SCAN+rVV10": 28.1, "r²SCAN": 30.3, "PBEsol": 29.5, "LDA": 29.3, "HSE06": 29.2}, {"member": "HfO2", "r²SCAN+rVV10": 25.3, "r²SCAN": 27.0, "PBEsol": 27.0, "LDA": 25.5, "HSE06": 26.6}, {"member": "ZrO2", "r²SCAN+rVV10": 29.6, "r²SCAN": 31.2, "PBEsol": 31.1, "LDA": 31.4, "HSE06": 30.8}], "agreement": {"margin": 0.3, "all methods": {"on_each_member's_sign": {"agree": 3, "disagree": 0}, "on_each_pair's_order": {"agree": 3, "disagree": 0}}, "r²SCAN against r²SCAN+rVV10": {"on_each_member's_sign": {"agree": 3, "disagree": 0}, "on_each_pair's_order": {"agree": 3, "disagree": 0}, "mean_difference": 1.83, "mean_absolute_difference_as_percent_of_the_mean_size": 6.6, "mean_absolute_difference_in_changes_between_members_as_percent_of_their_mean_size": 14.0}, "PBEsol against r²SCAN+rVV10": {"on_each_member's_sign": {"agree": 3, "disagree": 0}, "on_each_pair's_order": {"agree": 3, "disagree": 0}, "mean_difference": 1.53, "mean_absolute_difference_as_percent_of_the_mean_size": 5.5, "mean_absolute_difference_in_changes_between_members_as_percent_of_their_mean_size": 7.0}, "LDA against r²SCAN+rVV10": {"on_each_member's_sign": {"agree": 3, "disagree": 0}, "on_each_pair's_order": {"agree": 3, "disagree": 0}, "mean_difference": 1.07, "mean_absolute_difference_as_percent_of_the_mean_size": 3.9, "mean_absolute_difference_in_changes_between_members_as_percent_of_their_mean_size": 37.2}, "HSE06 against r²SCAN+rVV10": {"on_each_member's_sign": {"agree": 3, "disagree": 0}, "on_each_pair's_order": {"agree": 3, "disagree": 0}, "mean_difference": 1.2, "mean_absolute_difference_as_percent_of_the_mean_size": 4.3, "mean_absolute_difference_in_changes_between_members_as_percent_of_their_mean_size": 4.7}}}, {"quantity": "the polar phase's e33, in C/m²", "methods_and_checks": ["DFT, for one domain at 0 K, from structures that the learned potential PET-MAD proposed. Each functional has its own relaxations. Signs are for an axis along the polarisation, as counted from the fluorite structure. This quantity wasn't checked against measurements in HfO2 or ZrO2."], "members": [{"member": "Hf0.5Zr0.5O2", "r²SCAN+rVV10": -1.96, "r²SCAN": -1.93, "PBEsol": -1.75, "LDA": -1.84, "HSE06": -1.83}, {"member": "HfO2", "r²SCAN+rVV10": -1.8, "r²SCAN": -1.87, "PBEsol": -1.66, "LDA": -1.8, "HSE06": -2.03}, {"member": "ZrO2", "r²SCAN+rVV10": -2.06, "r²SCAN": -2.01, "PBEsol": -1.83, "LDA": -2.19, "HSE06": -2.11}], "agreement": {"margin": 0.015, "all methods": {"on_each_member's_sign": {"agree": 3, "disagree": 0}, "on_each_pair's_order": {"agree": 2, "disagree": 1}}, "r²SCAN against r²SCAN+rVV10": {"on_each_member's_sign": {"agree": 3, "disagree": 0}, "on_each_pair's_order": {"agree": 3, "disagree": 0}, "mean_difference": 0.00333, "mean_absolute_difference_as_percent_of_the_mean_size": 2.6, "mean_absolute_difference_in_changes_between_members_as_percent_of_their_mean_size": 46.2}, "PBEsol against r²SCAN+rVV10": {"on_each_member's_sign": {"agree": 3, "disagree": 0}, "on_each_pair's_order": {"agree": 3, "disagree": 0}, "mean_difference": 0.193, "mean_absolute_difference_as_percent_of_the_mean_size": 10.0, "mean_absolute_difference_in_changes_between_members_as_percent_of_their_mean_size": 34.6}, "LDA against r²SCAN+rVV10": {"on_each_member's_sign": {"agree": 3, "disagree": 0}, "on_each_pair's_order": {"agree": 3, "disagree": 0}, "mean_difference": -0.00333, "mean_absolute_difference_as_percent_of_the_mean_size": 4.3, "mean_absolute_difference_in_changes_between_members_as_percent_of_their_mean_size": 96.2}, "HSE06 against r²SCAN+rVV10": {"on_each_member's_sign": {"agree": 3, "disagree": 0}, "on_each_pair's_order": {"agree": 2, "disagree": 1}, "mean_difference": -0.05, "mean_absolute_difference_as_percent_of_the_mean_size": 7.0, "mean_absolute_difference_in_changes_between_members_as_percent_of_their_mean_size": 138.5}}}, {"quantity": "the polar phase's d33 with its plane clamped, in pm/V", "methods_and_checks": ["DFT, for one domain at 0 K, from structures that the learned potential PET-MAD proposed. Each functional has its own relaxations. Signs are for an axis along the polarisation, as counted from the fluorite structure. This quantity wasn't checked against measurements in HfO2 or ZrO2."], "members": [{"member": "Hf0.5Zr0.5O2", "r²SCAN+rVV10": -6.28, "r²SCAN": -6.82, "PBEsol": -5.65, "LDA": -5.74, "HSE06": -5.86}, {"member": "HfO2", "r²SCAN+rVV10": -5.42, "r²SCAN": -5.96, "PBEsol": -5.13, "LDA": -5.35, "HSE06": -6.83}, {"member": "ZrO2", "r²SCAN+rVV10": -6.61, "r²SCAN": -6.63, "PBEsol": -5.93, "LDA": -7.35, "HSE06": -7.25}], "agreement": {"margin": 0.05, "all methods": {"on_each_member's_sign": {"agree": 3, "disagree": 0}, "on_each_pair's_order": {"agree": 1, "disagree": 2}}, "r²SCAN against r²SCAN+rVV10": {"on_each_member's_sign": {"agree": 3, "disagree": 0}, "on_each_pair's_order": {"agree": 2, "disagree": 1}, "mean_difference": -0.367, "mean_absolute_difference_as_percent_of_the_mean_size": 6.0, "mean_absolute_difference_in_changes_between_members_as_percent_of_their_mean_size": 43.7}, "PBEsol against r²SCAN+rVV10": {"on_each_member's_sign": {"agree": 3, "disagree": 0}, "on_each_pair's_order": {"agree": 3, "disagree": 0}, "mean_difference": 0.533, "mean_absolute_difference_as_percent_of_the_mean_size": 8.7, "mean_absolute_difference_in_changes_between_members_as_percent_of_their_mean_size": 32.8}, "LDA against r²SCAN+rVV10": {"on_each_member's_sign": {"agree": 3, "disagree": 0}, "on_each_pair's_order": {"agree": 3, "disagree": 0}, "mean_difference": -0.0433, "mean_absolute_difference_as_percent_of_the_mean_size": 7.4, "mean_absolute_difference_in_changes_between_members_as_percent_of_their_mean_size": 107.6}, "HSE06 against r²SCAN+rVV10": {"on_each_member's_sign": {"agree": 3, "disagree": 0}, "on_each_pair's_order": {"agree": 2, "disagree": 1}, "mean_difference": -0.543, "mean_absolute_difference_as_percent_of_the_mean_size": 13.5, "mean_absolute_difference_in_changes_between_members_as_percent_of_their_mean_size": 153.8}}}, {"quantity": "the tetragonal phase's mean static permittivity", "methods_and_checks": ["DFT, for one domain at 0 K, from structures that the learned potential PET-MAD proposed. Each functional has its own relaxations. Against measurements, the static permittivity of stress-free cells in r²SCAN+rVV10 had errors of −31 to +145% (8 values) in HfO2 and its alloys and −11 to +27% (6 values) in ZrO2 and its alloys."], "members": [{"member": "Hf0.5Zr0.5O2", "note": "In every method the tetragonal cell has distorted with the cell's own period, and only 27 to 35% of the Hf and Zr that could have eight bonds keep them. That can halve its permittivity.", "r²SCAN+rVV10": 33.0, "r²SCAN": 32.1, "PBEsol": 36.0, "LDA": 38.3}, {"member": "HfO2", "note": "In every method the tetragonal cell has distorted with the cell's own period, and only 31 to 46% of the Hf and Zr that could have eight bonds keep them. That can halve its permittivity.", "r²SCAN+rVV10": 34.4, "r²SCAN": 35.6, "PBEsol": 33.2, "LDA": 35.9, "HSE06": 35.9}, {"member": "ZrO2", "note": "In every method the tetragonal cell has distorted with the cell's own period, and only 31 to 62% of the Hf and Zr that could have eight bonds keep them. That can halve its permittivity. In r²SCAN+rVV10 the tetragonal cell would deform if it were wholly free, so its permittivity is only that of a held cell. The other methods weren't tested for that.", "PBEsol": 60.9, "LDA": 35.2, "HSE06": 49.0}]}, {"quantity": "the monoclinic phase's mean static permittivity", "methods_and_checks": ["DFT, for one domain at 0 K, from structures that the learned potential PET-MAD proposed. Each functional has its own relaxations. Against measurements, the static permittivity of stress-free cells in r²SCAN+rVV10 had errors of −31 to +145% (8 values) in HfO2 and its alloys and −11 to +27% (6 values) in ZrO2 and its alloys."], "members": [{"member": "Hf0.5Zr0.5O2", "note": "In every method the monoclinic cell lies 34 to 41% of the way from the pure phase to the tetragonal phase, so its permittivity can be far from an undistorted one's. The monoclinic phase's ions don't respond linearly to fields of ±1 MV/cm in r²SCAN+rVV10, so its linear values may hold only for much smaller ones.", "r²SCAN+rVV10": 32.9, "r²SCAN": 29.7, "PBEsol": 27.7, "LDA": 25.5, "HSE06": 26.1}, {"member": "HfO2", "note": "In every method the monoclinic cell lies 31 to 38% of the way from the pure phase to the tetragonal phase, so its permittivity can be far from an undistorted one's.", "r²SCAN+rVV10": 26.7, "r²SCAN": 25.3, "PBEsol": 26.8, "LDA": 24.7, "HSE06": 24.4}, {"member": "ZrO2", "note": "In every method the monoclinic cell lies 36 to 43% of the way from the pure phase to the tetragonal phase, so its permittivity can be far from an undistorted one's.", "r²SCAN+rVV10": 29.7, "r²SCAN": 29.0, "PBEsol": 27.4, "LDA": 25.3, "HSE06": 26.8}], "agreement": {"margin": 0.3, "all methods": {"on_each_member's_sign": {"agree": 3, "disagree": 0}, "on_each_pair's_order": {"agree": 2, "disagree": 1}}, "r²SCAN against r²SCAN+rVV10": {"on_each_member's_sign": {"agree": 3, "disagree": 0}, "on_each_pair's_order": {"agree": 3, "disagree": 0}, "mean_difference": -1.77, "mean_absolute_difference_as_percent_of_the_mean_size": 5.9, "mean_absolute_difference_in_changes_between_members_as_percent_of_their_mean_size": 40.3}, "PBEsol against r²SCAN+rVV10": {"on_each_member's_sign": {"agree": 3, "disagree": 0}, "on_each_pair's_order": {"agree": 2, "disagree": 0, "too_close_to_tell": 1}, "mean_difference": -2.47, "mean_absolute_difference_as_percent_of_the_mean_size": 8.5, "mean_absolute_difference_in_changes_between_members_as_percent_of_their_mean_size": 85.5}, "LDA against r²SCAN+rVV10": {"on_each_member's_sign": {"agree": 3, "disagree": 0}, "on_each_pair's_order": {"agree": 2, "disagree": 0, "too_close_to_tell": 1}, "mean_difference": -4.6, "mean_absolute_difference_as_percent_of_the_mean_size": 15.5, "mean_absolute_difference_in_changes_between_members_as_percent_of_their_mean_size": 87.1}, "HSE06 against r²SCAN+rVV10": {"on_each_member's_sign": {"agree": 3, "disagree": 0}, "on_each_pair's_order": {"agree": 2, "disagree": 1}, "mean_difference": -4.0, "mean_absolute_difference_as_percent_of_the_mean_size": 13.4, "mean_absolute_difference_in_changes_between_members_as_percent_of_their_mean_size": 72.6}}}]}